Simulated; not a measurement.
{"formula": "BaCaGaF7", "space_group": "P2/c", "property": "Seebeck coefficient against doping and temperature", "of": {"carriers": "electrons"}, "method": {"name": "Boltzmann equation at a constant relaxation time, on r²SCAN's bands with spin–orbit coupling", "program": "The DFT code and BoltzTraP2 26.3.1", "known_error": "In our only tests with gaps over 1 eV in r²SCAN, on three oxides and TiCoSb, whose gaps reach 2.2 eV, it fell short of all 14 measured coefficients, typically by a third. Our checks add no k-points between the lines that a note describes, so a value can occasionally be off by several times what they show, above all where many bands cross near an edge, as in a supercell."}, "notes": ["Each mass is that of one parabolic band with as many electrons and the same conductivity or Seebeck coefficient.", "The values without an axis are for grains of all orientations side by side. In so low a symmetry the axes are the conductivity's principal ones, which are found anew at each doping and temperature.", "While one sign of carrier conducts, the coefficient depends on how the relaxation time changes with energy, and not on its length. The second set of values has scattering in proportion to the density of states, which in doped crystals missed measurements by more, nearly always falling short, and sometimes had the wrong sign.", "The highest power factor is sought among the dopings of 10¹⁷ to 10²¹ per cm³ that give the coefficient the carriers' own sign, and leave the Fermi level within 0.5 eV of the gap.", "Doping only moves the Fermi level in the static crystal's bands, which is crude at 10²¹ per cm³. Phonon drag and polarons are left out, and whether the crystal can be so doped or so heated isn't calculated.", "The remaining notes are on the crystal's structure and ground state.", "The gap of a halide in r²SCAN is typically 25 to 35% too narrow, by our tests."], "values": {"net_doping_per_cm3": [1e+18, 1e+19, 1e+20, 1e+21], "seebeck_coefficient_microvolt_per_K": {"300 K": [-422, -230, -77, null], "600 K": [-512, -316, -137, null], "900 K": [-564, -367, -180, null]}, "seebeck_coefficient_with_scattering_by_density_of_states_microvolt_per_K": {"300 K": [-377, -188, -51, null], "600 K": [-464, -269, -98, null], "900 K": [-515, -318, -135, null]}, "seebeck_coefficient_by_axis_microvolt_per_K": {"best conducting": {"300 K": [-422, -230, null, null], "600 K": [-512, -316, -138, null], "900 K": [-565, -368, -181, null]}, "second": {"300 K": [-422, -229, -78, null], "600 K": [-512, -316, -138, null], "900 K": [-565, -368, -182, null]}, "third": {"300 K": [-422, -230, -77, null], "600 K": [-511, -315, -135, null], "900 K": [-561, -364, -176, null]}}, "conductivity_over_relaxation_time_1e18_per_ohm_m_s": {"300 K": [0.048, 0.48, 4.7, null], "600 K": [0.047, 0.47, 4.6, null], "900 K": [0.045, 0.45, 4.4, null]}, "conductivity_over_relaxation_time_by_axis_1e18_per_ohm_m_s": {"best conducting": {"300 K": [0.049, 0.49, null, null], "600 K": [0.048, 0.48, 4.7, null], "900 K": [0.046, 0.46, 4.5, null]}, "second": {"300 K": [0.049, 0.49, 4.7, null], "600 K": [0.048, 0.48, 4.6, null], "900 K": [0.046, 0.46, 4.5, null]}, "third": {"300 K": [0.047, 0.47, 4.5, null], "600 K": [0.045, 0.45, 4.4, null], "900 K": [0.044, 0.43, 4.2, null]}}, "fermi_level_above_the_conduction_band_bottom_eV": {"300 K": [-0.06, 0.01, 0.13, null], "600 K": [-0.18, -0.05, 0.11, null], "900 K": [-0.32, -0.13, 0.08, null]}, "conductivity_mass_in_electron_masses": {"300 K": [0.58, 0.58, 0.6, null], "600 K": [0.6, 0.6, 0.62, null], "900 K": [0.62, 0.62, 0.64, null]}, "seebeck_mass_in_electron_masses": {"300 K": [0.57, 0.57, 0.58, null], "600 K": [0.58, 0.58, 0.58, null], "900 K": [0.58, 0.58, 0.58, null]}, "highest_power_factor_over_relaxation_time_1e10_W_per_m_K2_s": {"300 K": 3.2, "600 K": 8.5, "900 K": 15}, "doping_at_that_power_factor_per_cm3": {"300 K": 4e+19, "600 K": 1e+20, "900 K": 2e+20}, "seebeck_coefficient_at_that_power_factor_microvolt_per_K": {"300 K": -131, "600 K": -139, "900 K": -144}, "gap_of_these_bands_eV": 7.12}, "structure": {"cell": {"a": 5.4, "b": 5.417, "c": 19.563, "beta": 103.68}, "sites": [["Ba", "4g", 0.1806, 0.2389, 0.4318], ["Ca", "2e", 0, 0.676, 0.25], ["Ca", "2f", 0.5, 0.2061, 0.25], ["Ga", "4g", 0.3203, 0.2268, 0.6193], ["F", "4g", 0.004, 0.2834, 0.942], ["F", "4g", 0.1525, 0.0255, 0.6773], ["F", "4g", 0.2325, 0.3688, 0.309], ["F", "4g", 0.2537, 0.4936, 0.6751], ["F", "4g", 0.3405, 0.0562, 0.064], ["F", "4g", 0.3756, 0.1317, 0.8163], ["F", "4g", 0.4699, 0.4102, 0.5611]], "relaxed_in": "r²SCAN", "starting_structure": "a calculated one from the Materials Project"}, "ground_state": {"method": "r²SCAN", "program": "dft", "energy_above_hull_meV_per_atom": 0, "magnetic_order": "none"}, "notes_on_the_results": {"notes": ["The bands have a gap of 7.12 eV, against a gap of 7.12 eV without spin–orbit coupling.", "The sums count the calculated bands' states within 1.2 eV of the band edges, with BoltzTraP2's limit on the Fermi function's argument (fd._FD_XMAX) set to 60. For the second set, our script finds the mean squared velocity at each energy in bins of 0.005 meV, on up to eight randomly shifted k-meshes.", "BoltzTraP2 interpolated the bands from 780 k-points that symmetry leaves distinct, and misses further points near the edges by about 1 meV. The crystal's lattice planes lie up to 19.0 Å apart, so each k-point near a band edge was put on a line of 16 across the zone, at right angles to those planes. As a check, the sums were repeated with lines of half as many, and with a Fourier series that is smoother from one line to the next, each time with other random shifts. That changes the given tables of Seebeck coefficients and conductivities by 5% or less, with a coefficient's size taken as at least 86 μV/K and at most 500. Any that it changes by over 5%, or doesn't give, is null, as is an axis's coefficient wherever its conductivity is. So is any mass or power factor that rests on one, or itself changes by over 10%, or whose best doping isn't settled.", "A Seebeck coefficient is also null where the Fermi level would lie over 0.5 eV beyond the gap, which wasn't calculated."]}, "run_times": {"this_property": ["r²SCAN+SOC single point with band energies, 3 runs (40 atoms, 18 k-points): from 85 s (bands at 25 k-points) to 2.7 min (bands at 49 k-points) on 16 vCPUs (Intel Xeon), summing to 6.0 min.", "r²SCAN+SOC single point with band energies, 6 runs (40 atoms, 18 k-points): from 2.9 min to 7.4 min (both of those: bands at 114 k-points) on 16 vCPUs (Intel Xeon), summing to 27 min.", "BoltzTraP2, band interpolation and Boltzmann transport, 3 runs (40 atoms, 38 bands): from 39 s (396 irreducible k-points) to 83 s (780 irreducible k-points) on 4 vCPUs (Intel Xeon), summing to 3.4 min.", "Together these used 9.0 vCPU-hours."]}}